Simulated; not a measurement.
{"series": "The ions of Rh(CO)L (L neutral), in the gas", "what_changes": "the ligand L", "about": "These values are gathered from the members' own records, and the series may have further members that aren't given here. A pair of members is compared in the methods that have both. The methods disagree on it if two put it in opposite orders, each by more than any stated margin, and it's otherwise too close to tell if one is within that margin. Signs are counted likewise. A percentage is null where the mean size is within the margin. Agreement between methods doesn't show that they're right.", "quantities": [{"quantity": "the vertical ionisation energy, in eV", "methods_and_checks": ["Single points in PySCF, in a triple-zeta basis with diffuse functions (quadruple zeta for CCSD(T)), on ωB97X-D3(BJ) structures, with a shared spin–orbit shift and, unless the value is vertical, zero-point energy. A member may never have been made. The check that follows covers only the members that are marked as within it. On 24 measured vertical ionisation energies of transition metals' compounds (d⁰ and d¹⁰ halides and oxides, metallocenes and two carbonyls), ωB97M-V is off by a mean of 0.22 eV (2.3%), which passes the limit of 5% that was set beforehand, as do its trends."], "members": [{"member": "Rh(C2H4)(CO) (L = C2H4, ethylene)", "ωB97M-V": 8.03, "PBE0-D3(BJ)": 8.14, "r²SCAN-D4": 8.26, "B2GP-PLYP-D3(BJ)": 8.31, "CCSD(T)": 8.17}, {"member": "Rh(CO)2 (L = CO, carbonyl)", "note": "In ωB97M-V, Rh(CO)2⁺ at the neutral's structure is a mixture of spins (⟨S²⟩ is 0.36, against 0.00 for a pure singlet), and no energy is corrected for that.", "ωB97M-V": 8.0, "PBE0-D3(BJ)": 8.22, "r²SCAN-D4": 8.35, "B2GP-PLYP-D3(BJ)": 8.44, "CCSD(T)": 8.19}, {"member": "Rh(CO)(NO) (L = NO, nitrosyl)", "note": "ωB97M-V is 0.37 eV from CCSD(T) for this value, so the main value is unsure. In the reference determinant of CCSD(T), Rh(CO)(NO)⁺ at the neutral's structure is a mixture of spins (⟨S²⟩ is 1.00, against 0.75 for a pure doublet), which makes CCSD(T) less sure.", "ωB97M-V": 8.45, "PBE0-D3(BJ)": 8.59, "r²SCAN-D4": 8.69, "B2GP-PLYP-D3(BJ)": 9.04, "CCSD(T)": 8.82}, {"member": "Rh(CO)(N2) (L = N2, dinitrogen)", "ωB97M-V": 7.67, "PBE0-D3(BJ)": 7.72, "r²SCAN-D4": 7.84, "B2GP-PLYP-D3(BJ)": 7.92, "CCSD(T)": 7.77}, {"member": "Rh(CO)(CNMe) (L = CNMe, methyl isocyanide)", "ωB97M-V": 6.83, "PBE0-D3(BJ)": 6.82, "r²SCAN-D4": 6.92, "B2GP-PLYP-D3(BJ)": 7.05, "CCSD(T)": 6.93}, {"member": "Rh(CO)(PF3) (L = PF3, trifluorophosphine)", "note": "In ωB97M-V, Rh(CO)(PF3)⁺ at the neutral's structure is a mixture of spins (⟨S²⟩ is 0.27, against 0.00 for a pure singlet), and no energy is corrected for that.", "ωB97M-V": 8.09, "PBE0-D3(BJ)": 8.22, "r²SCAN-D4": 8.25, "B2GP-PLYP-D3(BJ)": 8.47, "CCSD(T)": 8.24}, {"member": "Rh(CO)(PH3) (L = PH3, phosphine)", "ωB97M-V": 7.25, "PBE0-D3(BJ)": 7.21, "r²SCAN-D4": 7.3, "B2GP-PLYP-D3(BJ)": 7.45, "CCSD(T)": 7.35}, {"member": "Rh(CO)(PMe3) (L = PMe3, trimethylphosphine)", "ωB97M-V": 6.73, "PBE0-D3(BJ)": 6.65, "r²SCAN-D4": 6.71, "B2GP-PLYP-D3(BJ)": 6.95, "CCSD(T)": 6.87}, {"member": "Rh(CO)(NH3) (L = NH3, ammine)", "ωB97M-V": 6.94, "PBE0-D3(BJ)": 6.91, "r²SCAN-D4": 6.99, "B2GP-PLYP-D3(BJ)": 7.19, "CCSD(T)": 7.08}], "agreement": {"margin": 0.05, "all methods": {"on_each_member's_sign": {"agree": 9, "disagree": 0}, "on_each_pair's_order": {"agree": 33, "too_close_to_tell": 2}}, "PBE0-D3(BJ) against ωB97M-V": {"on_each_member's_sign": {"agree": 9, "disagree": 0}, "on_each_pair's_order": {"agree": 34, "disagree": 0, "too_close_to_tell": 2}, "mean_difference": 0.0544, "mean_absolute_difference_as_percent_of_the_mean_size": 1.2, "mean_absolute_difference_in_changes_between_members_as_percent_of_their_mean_size": 16.0}, "r²SCAN-D4 against ωB97M-V": {"on_each_member's_sign": {"agree": 9, "disagree": 0}, "on_each_pair's_order": {"agree": 33, "too_close_to_tell": 2}, "mean_difference": 0.147, "mean_absolute_difference_as_percent_of_the_mean_size": 2.0, "mean_absolute_difference_in_changes_between_members_as_percent_of_their_mean_size": 18.3}, "B2GP-PLYP-D3(BJ) against ωB97M-V": {"on_each_member's_sign": {"agree": 9, "disagree": 0}, "on_each_pair's_order": {"agree": 34, "disagree": 0, "too_close_to_tell": 2}, "mean_difference": 0.314, "mean_absolute_difference_as_percent_of_the_mean_size": 4.2, "mean_absolute_difference_in_changes_between_members_as_percent_of_their_mean_size": 18.9}, "CCSD(T) against ωB97M-V": {"on_each_member's_sign": {"agree": 9, "disagree": 0}, "on_each_pair's_order": {"agree": 34, "disagree": 0, "too_close_to_tell": 2}, "mean_difference": 0.159, "mean_absolute_difference_as_percent_of_the_mean_size": 2.1, "mean_absolute_difference_in_changes_between_members_as_percent_of_their_mean_size": 10.7}}}, {"quantity": "the adiabatic ionisation energy, in eV", "methods_and_checks": ["Single points in PySCF, in a triple-zeta basis with diffuse functions (quadruple zeta for CCSD(T)), on ωB97X-D3(BJ) structures, with a shared spin–orbit shift and, unless the value is vertical, zero-point energy. A member may never have been made. Each ion has the lowest form that any start reached. Other isomers weren't searched for, and may lie lower. The check that follows covers only the members that are marked as within it. On 23 measured adiabatic ionisation energies of transition metals' compounds (small oxides, carbonyls, Cp compounds and three monofluorides), ωB97M-V is off by a mean of 0.22 eV (2.9%), which passes the limit of 5% that was set beforehand, as do its trends."], "members": [{"member": "Rh(C2H4)(CO) (L = C2H4, ethylene)", "note": "The triplet of Rh(C2H4)(CO)⁺ lies too close to its singlet to be sure of its spin.", "ωB97M-V": 7.25, "PBE0-D3(BJ)": 7.3, "r²SCAN-D4": 7.3, "B2GP-PLYP-D3(BJ)": 7.31, "CCSD(T)": 7.2}, {"member": "Rh(CO)2 (L = CO, carbonyl)", "note": "The methods disagree on the spin of Rh(CO)2⁺: the triplet is lower in ωB97M-V, by up to 0.08 eV. The relaxed Rh(CO)2⁺ is taken as the singlet in every method.", "ωB97M-V": 7.66, "PBE0-D3(BJ)": 7.86, "r²SCAN-D4": 8.0, "B2GP-PLYP-D3(BJ)": 7.98, "CCSD(T)": 7.78}, {"member": "Rh(CO)(NO) (L = NO, nitrosyl)", "note": "ωB97M-V is 0.58 eV from CCSD(T) for this value, so the main value is unsure. CCSD(T) is unsure, since its triples move it by 0.68 eV for this value. Its own record has more doubts.", "ωB97M-V": 8.1, "PBE0-D3(BJ)": 8.33, "r²SCAN-D4": 8.51, "B2GP-PLYP-D3(BJ)": 9.43, "CCSD(T)": 8.68}, {"member": "Rh(CO)(N2) (L = N2, dinitrogen)", "ωB97M-V": 7.52, "PBE0-D3(BJ)": 7.66, "r²SCAN-D4": 7.86, "B2GP-PLYP-D3(BJ)": 7.87, "CCSD(T)": 7.7}, {"member": "Rh(CO)(CNMe) (L = CNMe, methyl isocyanide)", "note": "The methods disagree on the spin of Rh(CO)(CNMe)⁺: the triplet is lower in ωB97M-V, by up to 0.06 eV. The relaxed Rh(CO)(CNMe)⁺ is taken as the singlet in every method.", "ωB97M-V": 6.85, "PBE0-D3(BJ)": 6.83, "r²SCAN-D4": 6.86, "B2GP-PLYP-D3(BJ)": 7.0, "CCSD(T)": 6.87}, {"member": "Rh(CO)(PF3) (L = PF3, trifluorophosphine)", "ωB97M-V": 7.56, "PBE0-D3(BJ)": 7.65, "r²SCAN-D4": 7.69, "B2GP-PLYP-D3(BJ)": 7.73, "CCSD(T)": 7.59}, {"member": "Rh(CO)(PH3) (L = PH3, phosphine)", "note": "The triplet of Rh(CO)(PH3)⁺ lies too close to its singlet to be sure of its spin.", "ωB97M-V": 7.07, "PBE0-D3(BJ)": 7.0, "r²SCAN-D4": 6.97, "B2GP-PLYP-D3(BJ)": 7.08, "CCSD(T)": 7.03}, {"member": "Rh(CO)(PMe3) (L = PMe3, trimethylphosphine)", "ωB97M-V": 6.17, "PBE0-D3(BJ)": 6.04, "r²SCAN-D4": 5.95, "B2GP-PLYP-D3(BJ)": 6.12, "CCSD(T)": 6.13}, {"member": "Rh(CO)(NH3) (L = NH3, ammine)", "note": "The singlet of Rh(CO)(NH3)⁺ lies too close to its triplet to be sure of its spin.", "ωB97M-V": 6.77, "PBE0-D3(BJ)": 6.83, "r²SCAN-D4": 6.98, "B2GP-PLYP-D3(BJ)": 7.11, "CCSD(T)": 7.0}], "agreement": {"margin": 0.05, "all methods": {"on_each_member's_sign": {"agree": 9, "disagree": 0}, "on_each_pair's_order": {"agree": 33, "too_close_to_tell": 2}}, "PBE0-D3(BJ) against ωB97M-V": {"on_each_member's_sign": {"agree": 9, "disagree": 0}, "on_each_pair's_order": {"agree": 34, "disagree": 0, "too_close_to_tell": 2}, "mean_difference": 0.0611, "mean_absolute_difference_as_percent_of_the_mean_size": 1.5, "mean_absolute_difference_in_changes_between_members_as_percent_of_their_mean_size": 21.3}, "r²SCAN-D4 against ωB97M-V": {"on_each_member's_sign": {"agree": 9, "disagree": 0}, "on_each_pair's_order": {"agree": 33, "too_close_to_tell": 2}, "mean_difference": 0.13, "mean_absolute_difference_as_percent_of_the_mean_size": 2.8, "mean_absolute_difference_in_changes_between_members_as_percent_of_their_mean_size": 38.0}, "B2GP-PLYP-D3(BJ) against ωB97M-V": {"on_each_member's_sign": {"agree": 9, "disagree": 0}, "on_each_pair's_order": {"agree": 33, "too_close_to_tell": 2}, "mean_difference": 0.298, "mean_absolute_difference_as_percent_of_the_mean_size": 4.3, "mean_absolute_difference_in_changes_between_members_as_percent_of_their_mean_size": 59.3}, "CCSD(T) against ωB97M-V": {"on_each_member's_sign": {"agree": 9, "disagree": 0}, "on_each_pair's_order": {"agree": 33, "too_close_to_tell": 2}, "mean_difference": 0.114, "mean_absolute_difference_as_percent_of_the_mean_size": 2.0, "mean_absolute_difference_in_changes_between_members_as_percent_of_their_mean_size": 31.6}}}, {"quantity": "the adiabatic electron affinity, in eV"}, {"quantity": "the peak of the total cross section for ionisation by electrons, in Å²", "methods_and_checks": ["The binary-encounter-Bethe (BEB) model, on PySCF's Hartree–Fock orbitals with its threshold moved to DFT's ionisation energy, or on G₀W₀'s levels from ωB97X-D3(BJ). Both have core potentials beyond Ne. On 1 measured peak cross section of a transition metal's compound, BEB on Hartree–Fock's levels is off by 0.30 Å² (2.0%), but that is too few to judge."], "members": [{"member": "Rh(C2H4)(CO) (L = C2H4, ethylene)", "BEB on Hartree–Fock's levels": 13.8, "BEB on G₀W₀'s levels": 16.3}, {"member": "Rh(CO)2 (L = CO, carbonyl)", "BEB on Hartree–Fock's levels": 11.1, "BEB on G₀W₀'s levels": 13.1}, {"member": "Rh(CO)(NO) (L = NO, nitrosyl)", "BEB on Hartree–Fock's levels": 11.1, "BEB on G₀W₀'s levels": 13.0}, {"member": "Rh(CO)(N2) (L = N2, dinitrogen)", "BEB on Hartree–Fock's levels": 10.9, "BEB on G₀W₀'s levels": 13.0}, {"member": "Rh(CO)(CNMe) (L = CNMe, methyl isocyanide)", "BEB on Hartree–Fock's levels": 14.6, "BEB on G₀W₀'s levels": 17.7}, {"member": "Rh(CO)(PF3) (L = PF3, trifluorophosphine)", "BEB on Hartree–Fock's levels": 13.1, "BEB on G₀W₀'s levels": 15.9}, {"member": "Rh(CO)(PH3) (L = PH3, phosphine)", "BEB on Hartree–Fock's levels": 13.1, "BEB on G₀W₀'s levels": 15.7}, {"member": "Rh(CO)(PMe3) (L = PMe3, trimethylphosphine)", "BEB on Hartree–Fock's levels": 20.7, "BEB on G₀W₀'s levels": 24.6}, {"member": "Rh(CO)(NH3) (L = NH3, ammine)", "BEB on Hartree–Fock's levels": 11.9, "BEB on G₀W₀'s levels": 14.5}], "agreement": {"BEB on G₀W₀'s levels against BEB on Hartree–Fock's levels": {"on_each_member's_sign": {"agree": 9, "disagree": 0}, "on_each_pair's_order": {"agree": 33, "disagree": 0, "too_close_to_tell": 3}, "mean_difference": 2.61, "mean_absolute_difference_as_percent_of_the_mean_size": 19.5, "mean_absolute_difference_in_changes_between_members_as_percent_of_their_mean_size": 22.7}}}, {"quantity": "the mean static electronic polarisability, in Å³", "methods_and_checks": ["ωB97M-V without its VV10 term, in PySCF, with all electrons in x2c-TZVPPall and diffuse functions. The polarisability is the electronic part alone, from the dipole in small static fields. The check that follows covers only the members that are marked as within it. On 16 measured polarisabilities (of hydrides, halides, three metallocenes and OsO4), ωB97M-V is off by a mean of 0.31 Å³ (3.6%), which passes the limit of 6% that was set beforehand, as do its trends."], "members": [{"member": "Rh(C2H4)(CO) (L = C2H4, ethylene)", "ωB97M-V": 11.7}, {"member": "Rh(CO)2 (L = CO, carbonyl)", "ωB97M-V": 9.92}, {"member": "Rh(CO)(NO) (L = NO, nitrosyl)", "ωB97M-V": 10.0}, {"member": "Rh(CO)(N2) (L = N2, dinitrogen)", "ωB97M-V": 11.0}, {"member": "Rh(CO)(CNMe) (L = CNMe, methyl isocyanide)", "ωB97M-V": 14.7}, {"member": "Rh(CO)(PF3) (L = PF3, trifluorophosphine)", "ωB97M-V": 11.2}, {"member": "Rh(CO)(PH3) (L = PH3, phosphine)", "ωB97M-V": 13.2}, {"member": "Rh(CO)(PMe3) (L = PMe3, trimethylphosphine)", "ωB97M-V": 18.9}, {"member": "Rh(CO)(NH3) (L = NH3, ammine)", "ωB97M-V": 10.8}]}]}